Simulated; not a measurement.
{"material": "monolayer GaSe on Rh(111)", "family": "contacts to monolayer semiconductors", "design": {"channel": "GaSe", "contact": "Rh", "face": null}, "system": "monolayer GaSe on Rh(111)", "channel": "GaSe", "contact": "Rh", "contact_structure": "fcc", "contact_face": "(111)", "method": "One unstrained sheet on a slab of the contact, relaxed in r²SCAN+rVV10 by our DFT code, with 0.1 eV of Gaussian smearing, from a structure that the learned potential PET-MAD had chosen and relaxed. The free sheet's HSE06 band edges, with spin–orbit shifts from r²SCAN in VASP, are placed by the electrostatic potential at the sheet's innermost atoms. The values are the cells' weighted mean.", "check_against_measurements": {"summary": "Against published spectra of 18 monolayers on clean conductors (such as those of Bruix et al.), hole barriers were 0.20 eV off (root mean square, and 0.64 at worst), and the change from one channel to another 0.13 eV off, while three monolayer transistors' electron barriers (Xing et al. and Liu et al.) were 0.16 to 0.63 eV under the calculated ones. The change from one contact to another is much less sure: in those spectra it was 0.23 eV off, no better than predicting no change (0.20), and in devices, mostly of thicker flakes that were calculated as one sheet, it was 0.34 eV off against 0.42, a gain that rests on one laboratory's series, with only 5 of 14 large calculated changes measured at half their size or more. One more measured contact gave no result, as its relaxation didn't settle. A later comparison, with one spectrum each of MoSSe, WSSe, PtTe₂, phosphorene, arsenene and PbI₂ (such as that of Sakano et al.), was worse: their hole barriers were 0.38 eV off (0.73 for phosphorene), and a change of channel 0.41 eV, against 0.73 for predicting none. Beyond those, only the dichalcogenides of Mo and W, PtSe₂, InSe and GaSe were compared. The other properties, the metallic compounds and most of the other contacts weren't.", "properties": {"electron barrier": {"bar": "missed, with an error of 0.23 eV in a change of contact in spectra, against 0.20 for predicting no change, though it met the bar in devices and, over all the spectra, for a change of channel", "least_change_taken_as_resolved": "0.45 eV"}, "hole barrier": {"bar": "missed, with an error of 0.23 eV in a change of contact in spectra, against 0.20 for predicting no change, though it met the bar in devices and, over all the spectra, for a change of channel", "least_change_taken_as_resolved": "0.45 eV"}}, "failed": {"a barrier's change between two contacts, against spectra": "an error in a change of 0.23 eV, against a bar of 0.40 and 0.20 for predicting no change, though it beat that against devices"}}, "limits": "This is an ideal, clean and static contact to an undoped sheet, unlike a metal that is evaporated straight onto one. The free sheet's edges are moved rigidly, which leaves out the contact's screening of the gap and the mixing of their states. Barriers read from transistors can be far lower. Only Fe, Co and Ni have spin, and no charge density wave is looked for. The sheet can shift one thin slab's work function by up to about 0.3 eV.", "caution": "Some of these results are doubtful; see the notes after them.", "definitions": "The electron barrier is the sheet's conduction edge less the Fermi level, and the hole barrier the Fermi level less its valence edge. The spacing is between the two facing planes of atoms. The work of separation parts the two without letting either relax.", "free_sheet": {"lattice_A": [3.75, 3.75], "ionisation_energy_eV": 6.312, "electron_affinity_eV": 3.324}, "values": {"electron_barrier_eV": 1.096, "hole_barrier_eV": 1.892, "work_function_of_slab_underside_eV": 5.181, "vacuum_level_change_on_adding_sheet_eV": -0.753, "rigid_work_of_separation_J_per_m2": 1.248, "spacing_between_outer_planes_A": 2.277}, "cells": [{"contact_thickness": "4 planes", "contact_strains": [0.0276, 0.0276], "area_A2": 85.26, "weight": 0.5, "values": {"electron_barrier_eV": 1.099, "hole_barrier_eV": 1.889, "work_function_of_slab_underside_eV": 5.163, "vacuum_level_change_on_adding_sheet_eV": -0.729, "rigid_work_of_separation_J_per_m2": 1.246, "spacing_between_outer_planes_A": 2.268}, "largest_force_eV_per_A": 0.007, "structure_from_learned_potential": {"cell_A": [[-1.875, 9.743, 0.0], [-7.5, -6.496, 0.0], [0.0, 0.0, 27.591]], "symbols": ["Ga", "Ga", "Se", "Se", "Ga", "Ga", "Se", "Se", "Ga", "Ga", "Se", "Se", "Ga", "Ga", "Se", "Se", "Ga", "Ga", "Se", "Se", "Ga", "Ga", "Se", "Se", "Ga", "Ga", "Se", "Se", "Rh", "Rh", "Rh", "Rh", "Rh", "Rh", "Rh", "Rh", "Rh", "Rh", "Rh", "Rh", "Rh", "Rh", "Rh", "Rh", "Rh", "Rh", "Rh", "Rh", "Rh", "Rh", "Rh", "Rh", "Rh", "Rh", "Rh", "Rh", "Rh", "Rh", "Rh", "Rh", "Rh", "Rh", "Rh", "Rh", "Rh", "Rh", "Rh", "Rh", "Rh", "Rh", "Rh", "Rh", "Rh", "Rh", "Rh", "Rh", "Rh", "Rh", "Rh", "Rh"], "positions_A": [[-11.874, -2.009, 19.361], [-11.835, -2.01, 16.877], [-11.9, 0.144, 20.563], [-11.837, 0.168, 15.663], [-13.75, 1.23, 19.343], [-13.739, 1.226, 16.857], [-13.729, 3.383, 20.552], [-13.787, 3.412, 15.684], [-10.012, 1.234, 19.435], [-10.013, 1.219, 16.989], [-10.019, 3.413, 20.58], [-9.946, 3.38, 15.798], [-11.88, 4.484, 19.349], [-11.885, 4.504, 16.865], [-11.875, 6.646, 20.531], [-11.869, 6.647, 15.595], [-6.251, 1.23, 19.444], [-6.229, 1.223, 17.005], [-6.23, 3.407, 20.591], [-6.275, 3.368, 15.809], [-8.12, 4.488, 19.446], [-8.117, 4.494, 17.005], [-8.123, 6.676, 20.56], [-8.109, 6.598, 15.68], [-10.0, 7.727, 19.355], [-10.002, 7.7, 16.87], [-10.01, 9.877, 20.583], [-9.996, 9.94, 15.8], [-0.017, -0.002, 13.418], [-1.158, 2.495, 13.362], [-2.747, 0.234, 13.364], [-4.327, -1.998, 13.342], [-5.918, -4.227, 13.397], [-2.305, 4.996, 13.364], [-3.894, 2.751, 13.367], [-5.458, 0.494, 13.401], [-7.049, -1.749, 13.368], [-3.478, 7.483, 13.396], [-5.058, 5.264, 13.369], [-6.629, 3.014, 13.418], [-8.212, 0.738, 13.418], [-8.077, 2.332, 11.25], [-7.356, -4.913, 11.25], [-1.442, -0.666, 11.25], [-4.904, 6.829, 11.25], [-6.491, 4.58, 11.25], [-1.01, 4.081, 11.25], [-2.596, 1.832, 11.25], [-4.183, -0.416, 11.25], [-5.77, -2.665, 11.25], [-2.164, 6.579, 11.25], [-3.75, 4.33, 11.25], [-5.337, 2.082, 11.25], [-6.924, -0.167, 11.25], [-6.779, 1.416, 9.11], [-7.933, 3.914, 9.11], [-2.019, 8.161, 9.11], [-3.606, 5.913, 9.11], [-5.193, 3.664, 9.11], [-7.212, -3.331, 9.11], [-1.298, 0.916, 9.11], [-2.885, -1.332, 9.11], [-4.471, -3.581, 9.11], [-8.366, -0.833, 9.11], [-2.452, 3.414, 9.11], [-4.039, 1.166, 9.11], [-5.625, -1.083, 9.11], [-5.481, 0.5, 7.0], [-6.635, 2.998, 7.0], [-8.222, 0.75, 7.0], [-2.308, 4.997, 7.0], [-3.894, 2.748, 7.0], [-5.914, -4.247, 7.0], [-9.376, 3.248, 7.0], [-3.462, 7.495, 7.0], [-5.048, 5.246, 7.0], [-7.068, -1.749, 7.0], [-1.154, 2.498, 7.0], [-2.741, 0.25, 7.0], [-4.327, -1.999, 7.0]]}, "structure_after_dft": {"cell_A": [[-1.875, 9.743, 0.0], [-7.5, -6.496, 0.0], [0.0, 0.0, 27.591]], "symbols": ["Ga", "Ga", "Se", "Se", "Ga", "Ga", "Se", "Se", "Ga", "Ga", "Se", "Se", "Ga", "Ga", "Se", "Se", "Ga", "Ga", "Se", "Se", "Ga", "Ga", "Se", "Se", "Ga", "Ga", "Se", "Se", "Rh", "Rh", "Rh", "Rh", "Rh", "Rh", "Rh", "Rh", "Rh", "Rh", "Rh", "Rh", "Rh", "Rh", "Rh", "Rh", "Rh", "Rh", "Rh", "Rh", "Rh", "Rh", "Rh", "Rh", "Rh", "Rh", "Rh", "Rh", "Rh", "Rh", "Rh", "Rh", "Rh", "Rh", "Rh", "Rh", "Rh", "Rh", "Rh", "Rh", "Rh", "Rh", "Rh", "Rh", "Rh", "Rh", "Rh", "Rh", "Rh", "Rh", "Rh", "Rh"], "positions_A": [[-11.853, -2.014, 19.335], [-11.788, -2.025, 16.865], [-11.888, 0.151, 20.503], [-11.856, 0.152, 15.604], [-13.735, 1.238, 19.295], [-13.732, 1.238, 16.831], [-13.716, 3.382, 20.504], [-13.731, 3.415, 15.623], [-9.994, 1.241, 19.397], [-10.023, 1.226, 16.965], [-9.997, 3.417, 20.535], [-9.942, 3.397, 15.788], [-11.86, 4.496, 19.334], [-11.87, 4.561, 16.864], [-11.861, 6.651, 20.516], [-11.851, 6.657, 15.465], [-6.234, 1.232, 19.404], [-6.203, 1.215, 16.976], [-6.218, 3.409, 20.539], [-6.258, 3.377, 15.796], [-8.104, 4.493, 19.401], [-8.1, 4.529, 16.97], [-8.1, 6.68, 20.505], [-8.114, 6.654, 15.613], [-9.994, 7.731, 19.338], [-10.03, 7.691, 16.868], [-9.993, 9.884, 20.539], [-9.99, 9.942, 15.791], [-0.027, -0.001, 13.415], [-1.155, 2.487, 13.393], [-2.753, 0.233, 13.399], [-4.327, -1.998, 13.365], [-5.913, -4.237, 13.405], [-2.3, 5.002, 13.393], [-3.906, 2.752, 13.392], [-5.471, 0.492, 13.405], [-7.047, -1.752, 13.401], [-3.471, 7.491, 13.406], [-5.058, 5.265, 13.401], [-6.623, 3.02, 13.416], [-8.211, 0.726, 13.415], [-8.077, 2.332, 11.257], [-7.356, -4.913, 11.257], [-1.442, -0.666, 11.257], [-4.904, 6.829, 11.257], [-6.491, 4.58, 11.257], [-1.01, 4.081, 11.257], [-2.596, 1.832, 11.257], [-4.183, -0.416, 11.257], [-5.77, -2.665, 11.257], [-2.164, 6.579, 11.257], [-3.75, 4.33, 11.257], [-5.337, 2.082, 11.257], [-6.924, -0.167, 11.257], [-6.779, 1.416, 9.137], [-7.933, 3.914, 9.137], [-2.019, 8.161, 9.137], [-3.606, 5.913, 9.137], [-5.193, 3.664, 9.137], [-7.212, -3.331, 9.137], [-1.298, 0.916, 9.137], [-2.885, -1.332, 9.137], [-4.471, -3.581, 9.137], [-8.366, -0.833, 9.137], [-2.452, 3.414, 9.137], [-4.039, 1.166, 9.137], [-5.625, -1.083, 9.137], [-5.481, 0.5, 7.027], [-6.635, 2.998, 7.027], [-8.222, 0.75, 7.027], [-2.308, 4.997, 7.027], [-3.894, 2.748, 7.027], [-5.914, -4.247, 7.027], [-9.376, 3.248, 7.027], [-3.462, 7.495, 7.027], [-5.048, 5.246, 7.027], [-7.068, -1.749, 7.027], [-1.154, 2.498, 7.027], [-2.741, 0.25, 7.027], [-4.327, -1.999, 7.027]]}}, {"contact_thickness": "5 planes", "contact_strains": [0.0276, 0.0276], "area_A2": 85.26, "weight": 0.5, "values": {"electron_barrier_eV": 1.092, "hole_barrier_eV": 1.896, "work_function_of_slab_underside_eV": 5.198, "vacuum_level_change_on_adding_sheet_eV": -0.777, "rigid_work_of_separation_J_per_m2": 1.249, "spacing_between_outer_planes_A": 2.286}, "largest_force_eV_per_A": 0.005, "structure_from_learned_potential": {"cell_A": [[-1.875, 9.743, 0.0], [-7.5, -6.496, 0.0], [0.0, 0.0, 29.761]], "symbols": ["Ga", "Ga", "Se", "Se", "Ga", "Ga", "Se", "Se", "Ga", "Ga", "Se", "Se", "Ga", "Ga", "Se", "Se", "Ga", "Ga", "Se", "Se", "Ga", "Ga", "Se", "Se", "Ga", "Ga", "Se", "Se", "Rh", "Rh", "Rh", "Rh", "Rh", "Rh", "Rh", "Rh", "Rh", "Rh", "Rh", "Rh", "Rh", "Rh", "Rh", "Rh", "Rh", "Rh", "Rh", "Rh", "Rh", "Rh", "Rh", "Rh", "Rh", "Rh", "Rh", "Rh", "Rh", "Rh", "Rh", "Rh", "Rh", "Rh", "Rh", "Rh", "Rh", "Rh", "Rh", "Rh", "Rh", "Rh", "Rh", "Rh", "Rh", "Rh", "Rh", "Rh", "Rh", "Rh", "Rh", "Rh", "Rh", "Rh", "Rh", "Rh", "Rh", "Rh", "Rh", "Rh", "Rh", "Rh", "Rh", "Rh", "Rh"], "positions_A": [[-9.947, 1.241, 21.618], [-9.954, 1.224, 19.174], [-9.955, 3.42, 22.761], [-9.899, 3.382, 17.974], [-11.82, 4.488, 21.535], [-11.836, 4.502, 19.05], [-11.815, 6.658, 22.701], [-11.814, 6.641, 17.769], [-8.064, 4.493, 21.612], [-8.066, 4.495, 19.171], [-8.065, 6.683, 22.72], [-8.056, 6.6, 17.851], [-9.942, 7.739, 21.52], [-9.952, 7.704, 19.036], [-9.943, 9.883, 22.758], [-9.947, 9.944, 17.967], [-4.315, 4.494, 21.528], [-4.283, 4.486, 19.043], [-4.342, 6.646, 22.732], [-4.276, 6.673, 17.845], [-6.19, 7.74, 21.513], [-6.185, 7.73, 19.027], [-6.172, 9.887, 22.734], [-6.227, 9.911, 17.844], [-8.063, 10.981, 21.612], [-8.048, 10.969, 19.167], [-8.047, 13.159, 22.757], [-8.101, 13.115, 17.97], [-0.016, -0.002, 15.588], [-1.157, 2.496, 15.531], [-2.749, 0.233, 15.532], [-4.327, -1.998, 15.507], [-5.918, -4.225, 15.566], [-2.303, 4.996, 15.529], [-3.896, 2.75, 15.531], [-5.46, 0.492, 15.566], [-7.049, -1.747, 15.532], [-3.478, 7.482, 15.566], [-5.058, 5.263, 15.532], [-6.629, 3.014, 15.586], [-8.21, 0.739, 15.586], [-8.077, 2.332, 13.431], [-7.356, -4.913, 13.431], [-1.442, -0.666, 13.431], [-4.904, 6.829, 13.431], [-6.491, 4.58, 13.431], [-1.01, 4.081, 13.431], [-2.596, 1.832, 13.431], [-4.183, -0.416, 13.431], [-5.77, -2.665, 13.431], [-2.164, 6.579, 13.431], [-3.75, 4.33, 13.431], [-5.337, 2.082, 13.431], [-6.924, -0.167, 13.431], [-6.779, 1.416, 11.26], [-7.933, 3.914, 11.26], [-2.019, 8.161, 11.26], [-3.606, 5.913, 11.26], [-5.193, 3.664, 11.26], [-7.212, -3.331, 11.26], [-1.298, 0.916, 11.26], [-2.885, -1.332, 11.26], [-4.471, -3.581, 11.26], [-8.366, -0.833, 11.26], [-2.452, 3.414, 11.26], [-4.039, 1.166, 11.26], [-5.625, -1.083, 11.26], [-5.481, 0.5, 9.1], [-6.635, 2.998, 9.1], [-8.222, 0.75, 9.1], [-2.308, 4.997, 9.1], [-3.894, 2.748, 9.1], [-5.914, -4.247, 9.1], [-9.376, 3.248, 9.1], [-3.462, 7.495, 9.1], [-5.048, 5.246, 9.1], [-7.068, -1.749, 9.1], [-1.154, 2.498, 9.1], [-2.741, 0.25, 9.1], [-4.327, -1.999, 9.1], [-4.183, -0.416, 7.0], [-5.337, 2.082, 7.0], [-6.924, -0.167, 7.0], [-1.01, 4.081, 7.0], [-2.596, 1.832, 7.0], [-6.491, 4.58, 7.0], [-8.077, 2.332, 7.0], [-2.164, 6.579, 7.0], [-3.75, 4.33, 7.0], [-5.77, -2.665, 7.0], [-7.356, -4.913, 7.0], [-1.442, -0.666, 7.0], [-4.904, 6.829, 7.0]]}, "structure_after_dft": {"cell_A": [[-1.875, 9.743, 0.0], [-7.5, -6.496, 0.0], [0.0, 0.0, 29.761]], "symbols": ["Ga", "Ga", "Se", "Se", "Ga", "Ga", "Se", "Se", "Ga", "Ga", "Se", "Se", "Ga", "Ga", "Se", "Se", "Ga", "Ga", "Se", "Se", "Ga", "Ga", "Se", "Se", "Ga", "Ga", "Se", "Se", "Rh", "Rh", "Rh", "Rh", "Rh", "Rh", "Rh", "Rh", "Rh", "Rh", "Rh", "Rh", "Rh", "Rh", "Rh", "Rh", "Rh", "Rh", "Rh", "Rh", "Rh", "Rh", "Rh", "Rh", "Rh", "Rh", "Rh", "Rh", "Rh", "Rh", "Rh", "Rh", "Rh", "Rh", "Rh", "Rh", "Rh", "Rh", "Rh", "Rh", "Rh", "Rh", "Rh", "Rh", "Rh", "Rh", "Rh", "Rh", "Rh", "Rh", "Rh", "Rh", "Rh", "Rh", "Rh", "Rh", "Rh", "Rh", "Rh", "Rh", "Rh", "Rh", "Rh", "Rh", "Rh"], "positions_A": [[-9.948, 1.246, 21.577], [-9.979, 1.23, 19.148], [-9.952, 3.422, 22.712], [-9.903, 3.4, 17.968], [-11.816, 4.5, 21.508], [-11.837, 4.558, 19.04], [-11.815, 6.657, 22.688], [-11.818, 6.657, 17.639], [-8.058, 4.496, 21.578], [-8.058, 4.532, 19.149], [-8.058, 6.682, 22.682], [-8.07, 6.65, 17.797], [-9.947, 7.734, 21.508], [-9.991, 7.689, 19.039], [-9.945, 9.886, 22.71], [-9.952, 9.942, 17.965], [-4.307, 4.488, 21.509], [-4.25, 4.475, 19.04], [-4.34, 6.65, 22.683], [-4.309, 6.657, 17.796], [-6.19, 7.739, 21.479], [-6.19, 7.741, 19.016], [-6.171, 9.886, 22.683], [-6.193, 9.91, 17.79], [-8.063, 10.979, 21.575], [-8.033, 10.96, 19.145], [-8.046, 13.155, 22.712], [-8.094, 13.125, 17.965], [-0.024, -0.002, 15.588], [-1.148, 2.487, 15.544], [-2.748, 0.229, 15.553], [-4.327, -1.999, 15.518], [-5.913, -4.237, 15.569], [-2.301, 5.007, 15.545], [-3.906, 2.748, 15.545], [-5.474, 0.494, 15.568], [-7.046, -1.746, 15.552], [-3.47, 7.491, 15.568], [-5.062, 5.264, 15.553], [-6.624, 3.019, 15.587], [-8.207, 0.73, 15.588], [-8.077, 2.332, 13.434], [-7.356, -4.913, 13.434], [-1.442, -0.666, 13.434], [-4.904, 6.829, 13.434], [-6.491, 4.58, 13.434], [-1.01, 4.081, 13.434], [-2.596, 1.832, 13.434], [-4.183, -0.416, 13.434], [-5.77, -2.665, 13.434], [-2.164, 6.579, 13.434], [-3.75, 4.33, 13.434], [-5.337, 2.082, 13.434], [-6.924, -0.167, 13.434], [-6.779, 1.416, 11.272], [-7.933, 3.914, 11.272], [-2.019, 8.161, 11.272], [-3.606, 5.913, 11.272], [-5.193, 3.664, 11.272], [-7.212, -3.331, 11.272], [-1.298, 0.916, 11.272], [-2.885, -1.332, 11.272], [-4.471, -3.581, 11.272], [-8.366, -0.833, 11.272], [-2.452, 3.414, 11.272], [-4.039, 1.166, 11.272], [-5.625, -1.083, 11.272], [-5.481, 0.5, 9.125], [-6.635, 2.998, 9.125], [-8.222, 0.75, 9.125], [-2.308, 4.997, 9.125], [-3.894, 2.748, 9.125], [-5.914, -4.247, 9.125], [-9.376, 3.248, 9.125], [-3.462, 7.495, 9.125], [-5.048, 5.246, 9.125], [-7.068, -1.749, 9.125], [-1.154, 2.498, 9.125], [-2.741, 0.25, 9.125], [-4.327, -1.999, 9.125], [-4.183, -0.416, 7.02], [-5.337, 2.082, 7.02], [-6.924, -0.167, 7.02], [-1.01, 4.081, 7.02], [-2.596, 1.832, 7.02], [-6.491, 4.58, 7.02], [-8.077, 2.332, 7.02], [-2.164, 6.579, 7.02], [-3.75, 4.33, 7.02], [-5.77, -2.665, 7.02], [-7.356, -4.913, 7.02], [-1.442, -0.666, 7.02], [-4.904, 6.829, 7.02]]}}], "notes_on_the_results": {"notes": ["the sheet is chemically bound, by over 1 J/m², so mixed states may lie in its gap, and the barriers only say where the free sheet's edges would lie"]}, "run_times": ["starting structure from the learned potential PET-MAD, 2 runs (80 to 93 atoms): 78 to 79 s each on 16 vCPUs (AMD EPYC).", "r²SCAN+rVV10 relaxation in our DFT code, 2 runs (80 to 93 atoms): 439 to 1,998 s each on 16 vCPUs (AMD EPYC, Intel Xeon).", "r²SCAN+rVV10 single point in our DFT code, 2 runs (80 to 93 atoms): 155 to 159 s each on 60 vCPUs (AMD EPYC, Intel Xeon).", "r²SCAN+rVV10 single points on the whole and its two parts in our DFT code, 2 runs (80 to 93 atoms): 135 to 181 s each on 16 vCPUs (AMD EPYC)."]}